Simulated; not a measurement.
{"material": "amorphous SiO₂/largely crystalline HfO₂ with an oxide layer of 50% Be and 50% In", "family": "dipole layers between amorphous silica and largely crystalline hafnia", "design": {"dopant": "Be", "codopant": "In", "share": 50}, "added_cations_1e14_per_cm2": {"Be": 3.63, "In": 3.63}, "method": "Learned potentials made this structure. NEP89 quenched the two films, and PET-MAD relaxed them, and then, with every mass set to 25 u, melted the middle of the stack at 5000 K, held it at 3200 K for 4.5 ps, cooled it to 1400 K in 9 ps and then to 100 K, and relaxed it. r²SCAN at 500 eV (PAW, Γ point, dipole correction) then relaxed it for up to 12 steps, towards 0.12 eV/Å. Atoms tagged 0 stayed where the potentials put them, and those tagged 2 moved as one body. The undoped stacks' and crystalline oxides' values were calculated beforehand in the DFT code, with the same PAW files. A threshold shift is the vacuum step of a blank, which is the same stack with a layer of HfO₂, less this stack's.", "check_against_measurements": "This method missed its check: for six elements, differences between mean shifts were 0.32 V off, where 0.25 was allowed and predicting no change gives 0.44. That supports a large change's direction, and not its size. The other quantities are unchecked. No measured shift was compared for Be. No measured shift was compared for In.", "limits": "There is no silicon channel, gate metal or fixed charge, and the layer was put at the interface by hand. The potentials have no explicit long-range electrostatics. PET-MAD's energies favour large dipoles more than r²SCAN's do, so it probably exaggerates differences between layers. The slab's free faces can set its gap. The melt's height is fixed by an assumed volume for each oxide, which the added thickness mostly repeats.", "note": "This is one small glass. Its step scatters from glass to glass by 0.6 to 1.2 V, depending on the layer, so only the mean of many is a prediction. A state's shares are as the DFT code divides it among the atoms, and another division would give other shares.", "zero_of_the_shifts": "The blank only adds HfO₂ to HfO₂, which should shift nothing, yet its vacuum step lies 0.26 ± 0.05 V from that of the stack with no layer, for an unknown cause. So the zero of these shifts is unsure by about that much, and those from the blank were mostly more negative than the measured ones. This layer's mean shift is negative from the blank and positive from the stack with no layer, so the calculation doesn't show which way it moves a threshold.", "threshold_shift_of_all_cells_V": {"mean": -0.078, "standard_error": 0.077, "cells": 125, "mean_from_the_stack_with_no_layer": 0.182}, "r2SCAN": {"vacuum_step_hafnia_less_silica_eV": -2.664, "slab_gap_eV": 2.986, "highest_filled_state_shares": {"O": 0.94, "Si": 0.03, "Hf": 0.01, "Be": 0.02, "In": 0.0}, "lowest_empty_state_shares": {"O": 0.54, "Si": 0.01, "Hf": 0.09, "Be": 0.01, "In": 0.35}, "threshold_shift_V": 1.493, "largest_force_left_eV_per_angstrom": 0.087, "dopants": {"Be": {"effective_coordination_number": 2.94, "oxygen_bond_angstrom": 1.54, "share_of_its_oxygens_on_Si": 0.6, "share_of_its_oxygens_on_Hf": 0.3}, "In": {"effective_coordination_number": 4.58, "oxygen_bond_angstrom": 2.111, "share_of_its_oxygens_on_Si": 0.22, "share_of_its_oxygens_on_Hf": 0.78}}, "Si_O_Si_bridges": 43, "oxygens_on_one_Si": 10, "O_O_bonds": 0}, "structure_from_the_learned_potentials": {"cell_angstrom": [10.5, 10.5, 28.0], "elements": "O O O O O Si Si O O O O O O O Si O O Si O O O Si Si Si Si O O Si O O O Si O Si O O O O O O O Si O O O Si O Si O O Si Si O O Si O Si O O Si Si O O O Si O Si O O Si O Si Hf Hf Hf Hf Hf O O O O Hf O O Hf O Hf Hf Hf O O O O Hf O Hf O O O O O O O O O O O O O O O Hf Hf O Hf O Hf O O O Hf O Hf O O O O Hf O Hf O Hf Hf Hf O O O O O O O O O Hf Be O O O In O In In O In O Be Be O Be O O O", "tags": "111011110011111000011110100010110000011011011000010000010010110001100001212121212122212122111222111222212211211212212212111122111111212212212211111111111111111111", "positions_angstrom": [[8.607, 4.932, 17.253], [2.471, 7.698, 10.33], [2.055, 5.037, 10.096], [6.349, 4.383, 5.726], [6.998, 8.927, 9.322], [4.367, 6.801, 12.854], [2.021, 6.362, 11.074], [5.42, 6.188, 11.778], [3.03, 7.819, 6.078], [0.044, 4.913, 8.456], [10.455, 0.365, 9.786], [7.982, 2.472, 12.047], [8.009, 9.875, 11.765], [7.473, 4.769, 10.985], [4.474, 9.827, 13.658], [4.617, 9.996, 6.246], [5.6, 1.878, 5.732], [1.66, 4.864, 8.512], [2.139, 3.711, 7.48], [9.598, 8.435, 13.327], [7.686, 7.332, 11.332], [7.932, 3.242, 10.664], [2.485, 8.99, 9.371], [7.954, 4.515, 5.99], [6.715, 6.163, 10.816], [3.749, 8.804, 8.427], [10.024, 2.492, 7.412], [2.183, 3.877, 5.859], [6.896, 2.728, 9.548], [4.959, 3.397, 7.805], [0.61, 6.74, 11.872], [1.406, 2.787, 12.786], [3.728, 3.622, 5.429], [8.817, 10.15, 6.126], [9.662, 0.844, 5.394], [1.021, 2.878, 5.264], [1.15, 9.013, 8.424], [4.341, 0.581, 12.592], [6.363, 6.427, 9.242], [2.187, 6.271, 7.917], [2.97, 6.119, 12.361], [4.361, 2.139, 12.128], [5.723, 0.973, 8.204], [9.466, 8.499, 9.919], [2.503, 10.395, 10.18], [6.803, 7.678, 8.277], [1.872, 5.429, 5.451], [10.202, 9.527, 8.908], [5.679, 7.827, 7.108], [3.277, 9.888, 14.777], [5.149, 3.364, 6.177], [10.038, 2.383, 5.784], [9.385, 9.998, 7.627], [8.171, 4.303, 7.605], [5.798, 0.552, 6.622], [4.563, 2.28, 10.464], [9.48, 3.697, 8.353], [8.848, 3.365, 5.244], [1.071, 1.78, 11.572], [4.233, 8.568, 6.913], [7.994, 8.764, 10.634], [9.326, 3.218, 9.867], [7.244, 10.468, 6.243], [8.555, 5.945, 5.473], [9.135, 7.288, 6.193], [5.504, 2.951, 13.034], [5.439, 2.349, 9.039], [8.223, 7.359, 7.552], [0.26, 7.228, 6.37], [1.817, 6.752, 6.406], [8.934, 8.699, 5.391], [1.087, 0.303, 10.952], [0.986, 1.247, 22.32], [5.116, 4.616, 18.445], [3.581, 2.997, 21.235], [0.002, 8.345, 18.627], [8.829, 6.497, 21.212], [8.623, 10.452, 14.567], [2.464, 4.746, 20.94], [7.351, 4.425, 13.834], [7.71, 4.748, 20.927], [4.897, 1.35, 18.546], [4.952, 3.001, 22.709], [7.394, 9.992, 22.745], [6.246, 1.246, 22.331], [4.308, 9.996, 19.099], [3.582, 6.499, 21.232], [10.059, 8.014, 15.204], [8.827, 9.997, 21.211], [2.138, 2.995, 22.756], [3.535, 8.171, 17.187], [3.747, 6.404, 19.066], [6.116, 4.059, 16.609], [6.246, 4.747, 22.329], [10.196, 2.997, 22.687], [0.99, 4.745, 22.322], [3.626, 4.738, 16.949], [0.686, 4.212, 12.736], [4.608, 6.248, 14.362], [4.991, 1.253, 20.75], [4.992, 8.247, 20.748], [7.395, 6.497, 22.743], [2.137, 6.498, 22.749], [6.17, 6.351, 18.412], [7.71, 8.246, 20.924], [10.238, 1.25, 20.73], [3.692, 3.012, 19.017], [8.994, 6.661, 19.055], [10.239, 8.251, 20.732], [3.039, 2.915, 12.687], [3.394, 1.103, 17.125], [6.248, 8.245, 22.327], [7.794, 6.974, 17.342], [7.394, 2.998, 22.745], [0.99, 8.248, 22.32], [6.52, 8.662, 17.372], [3.579, 10.0, 21.232], [4.95, 10.0, 22.704], [8.245, 6.87, 15.419], [2.136, 9.998, 22.753], [2.366, 9.814, 16.482], [6.313, 3.028, 18.905], [7.7, 2.835, 17.318], [9.212, 8.43, 17.08], [10.197, 6.498, 22.686], [4.95, 6.499, 22.708], [8.859, 2.918, 15.563], [4.968, 8.134, 18.572], [9.258, 2.971, 18.944], [2.388, 6.348, 17.481], [0.124, 6.121, 14.498], [10.11, 4.926, 18.62], [8.828, 2.998, 21.212], [10.186, 0.995, 18.592], [2.463, 1.25, 20.937], [10.239, 4.746, 20.734], [8.783, 0.975, 17.139], [2.466, 8.251, 20.939], [4.989, 4.752, 20.749], [9.15, 9.891, 19.198], [10.194, 10.003, 22.686], [7.71, 1.247, 20.934], [6.265, 1.266, 17.084], [10.068, 1.242, 15.322], [0.56, 5.669, 13.063], [0.733, 1.789, 17.027], [1.154, 7.734, 16.622], [1.15, 9.981, 18.386], [2.42, 2.969, 17.173], [1.088, 4.608, 17.338], [5.485, 4.491, 14.67], [7.065, 10.188, 15.978], [5.881, 9.836, 14.404], [9.001, 4.887, 14.909], [0.929, 2.081, 14.183], [7.059, 3.192, 12.965], [8.626, 9.68, 13.14], [0.573, 9.922, 15.533], [0.148, 8.279, 12.181], [0.828, 9.596, 11.955], [1.018, 6.55, 18.94], [4.312, 8.416, 12.829]]}, "structure_after_r2SCAN": {"cell_angstrom": [10.5, 10.5, 28.0], "elements": "O O O O O Si Si O O O O O O O Si O O Si O O O Si Si Si Si O O Si O O O Si O Si O O O O O O O Si O O O Si O Si O O Si Si O O Si O Si O O Si Si O O O Si O Si O O Si O Si Hf Hf Hf Hf Hf O O O O Hf O O Hf O Hf Hf Hf O O O O Hf O Hf O O O O O O O O O O O O O O O Hf Hf O Hf O Hf O O O Hf O Hf O O O O Hf O Hf O Hf Hf Hf O O O O O O O O O Hf Be O O O In O In In O In O Be Be O Be O O O", "tags": "111011110011111000011110100010110000011011011000010000010010110001100001212121212122212122111222111222212211211212212212111122111111212212212211111111111111111111", "positions_angstrom": [[8.585, 4.638, 16.91], [2.492, 7.634, 10.281], [2.132, 4.947, 10.067], [6.349, 4.383, 5.726], [6.97, 8.965, 9.257], [4.406, 6.692, 12.706], [2.047, 6.29, 10.996], [5.392, 5.929, 11.661], [3.03, 7.819, 6.078], [0.044, 4.913, 8.456], [10.456, 0.318, 9.86], [7.977, 2.464, 12.019], [7.97, 9.935, 11.655], [7.689, 4.85, 10.934], [4.526, 9.66, 13.422], [4.617, 9.996, 6.246], [5.6, 1.878, 5.732], [1.66, 4.864, 8.512], [2.139, 3.711, 7.48], [9.438, 8.174, 13.015], [7.504, 7.409, 11.312], [7.96, 3.266, 10.655], [2.488, 8.964, 9.372], [7.954, 4.515, 5.99], [6.726, 6.116, 10.765], [3.749, 8.804, 8.427], [10.024, 2.492, 7.412], [2.183, 3.877, 5.859], [6.83, 2.83, 9.602], [4.959, 3.397, 7.805], [0.553, 6.516, 11.66], [1.444, 2.659, 12.84], [3.728, 3.622, 5.429], [8.817, 10.15, 6.126], [9.662, 0.844, 5.394], [1.021, 2.878, 5.264], [1.15, 9.013, 8.424], [4.273, 0.454, 12.444], [6.369, 6.408, 9.206], [2.187, 6.271, 7.917], [2.937, 6.081, 12.327], [4.333, 2.007, 11.996], [5.723, 0.973, 8.204], [9.439, 8.469, 9.922], [2.481, 10.341, 10.246], [6.803, 7.678, 8.277], [1.872, 5.429, 5.451], [10.202, 9.527, 8.908], [5.679, 7.827, 7.108], [3.315, 9.564, 14.514], [5.149, 3.364, 6.177], [10.038, 2.383, 5.784], [9.385, 9.998, 7.627], [8.171, 4.303, 7.605], [5.798, 0.552, 6.622], [4.511, 2.194, 10.372], [9.48, 3.697, 8.353], [8.848, 3.365, 5.244], [0.907, 1.403, 11.992], [4.233, 8.568, 6.913], [7.927, 8.786, 10.57], [9.335, 3.135, 9.839], [7.244, 10.468, 6.243], [8.555, 5.945, 5.473], [9.135, 7.288, 6.193], [5.426, 2.77, 12.974], [5.437, 2.355, 9.008], [8.223, 7.359, 7.552], [0.26, 7.228, 6.37], [1.817, 6.752, 6.406], [8.934, 8.699, 5.391], [1.052, 0.106, 11.043], [0.961, 0.916, 21.964], [5.052, 4.268, 18.111], [3.555, 2.666, 20.879], [-0.026, 8.024, 18.268], [8.804, 6.166, 20.856], [8.689, 10.133, 14.396], [2.439, 4.414, 20.584], [7.18, 4.313, 13.745], [7.684, 4.417, 20.571], [4.792, 1.053, 18.188], [4.926, 2.67, 22.352], [7.368, 9.66, 22.389], [6.22, 0.914, 21.975], [4.21, 9.674, 18.725], [3.556, 6.168, 20.876], [9.974, 7.842, 14.891], [8.802, 9.666, 20.855], [2.112, 2.663, 22.4], [3.487, 7.821, 16.838], [3.682, 6.031, 18.683], [6.076, 3.731, 16.355], [6.221, 4.416, 21.972], [10.17, 2.665, 22.331], [0.965, 4.413, 21.966], [3.604, 4.421, 16.415], [0.583, 3.986, 12.674], [4.646, 6.228, 14.236], [4.965, 0.922, 20.394], [4.966, 7.916, 20.392], [7.369, 6.166, 22.387], [2.111, 6.166, 22.393], [6.109, 6.028, 18.07], [7.685, 7.915, 20.568], [10.213, 0.919, 20.374], [3.668, 2.724, 18.665], [8.976, 6.344, 18.707], [10.213, 7.92, 20.376], [3.007, 2.831, 12.484], [3.338, 0.831, 16.739], [6.222, 7.913, 21.971], [7.743, 6.682, 17.039], [7.369, 2.667, 22.389], [0.964, 7.917, 21.964], [6.463, 8.359, 17.103], [3.554, 9.669, 20.875], [4.925, 9.669, 22.347], [8.174, 6.65, 15.128], [2.11, 9.666, 22.396], [2.368, 9.5, 16.191], [6.308, 2.737, 18.619], [7.646, 2.534, 17.028], [9.136, 8.193, 16.766], [10.172, 6.167, 22.33], [4.925, 6.167, 22.352], [8.848, 2.644, 15.226], [4.9, 7.793, 18.224], [9.215, 2.66, 18.617], [2.327, 6.026, 17.09], [0.063, 5.948, 14.264], [10.102, 4.594, 18.25], [8.802, 2.666, 20.856], [10.168, 0.67, 18.298], [2.437, 0.918, 20.581], [10.213, 4.414, 20.378], [8.784, 0.682, 16.794], [2.44, 7.919, 20.583], [4.963, 4.42, 20.393], [9.106, 9.568, 18.854], [10.169, 9.672, 22.329], [7.684, 0.915, 20.578], [6.249, 0.951, 16.828], [10.078, 1.021, 15.1], [0.485, 5.479, 12.854], [0.677, 1.498, 16.801], [1.078, 7.486, 16.337], [1.119, 9.666, 18.083], [2.326, 2.67, 16.334], [1.056, 4.301, 16.94], [5.285, 4.361, 14.541], [7.112, 9.876, 15.773], [5.932, 9.752, 14.16], [8.946, 4.662, 14.623], [1.283, 2.168, 14.427], [6.963, 3.05, 12.928], [8.567, 9.489, 12.96], [0.616, 9.705, 15.2], [-0.016, 8.026, 11.865], [0.825, 9.273, 11.867], [0.987, 6.212, 18.576], [4.466, 8.293, 12.523]]}, "run_times": ["melt and quench of 2 cells with the learned potential PET-MAD, 64 runs (162 atoms): 2,107 to 5,176 s each on 4 vCPUs (AMD EPYC, Intel Xeon).", "r²SCAN relaxation, 128 runs (162 atoms): 114 to 849 s each on 16 vCPUs (AMD EPYC, Intel Xeon).", "HSE06 single point, 4 runs (162 atoms): 663 to 802 s each on 16 vCPUs (Intel Xeon)."]}